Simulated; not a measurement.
{"formula": "Mg3IO6", "space_group": "R-3", "property": "refractive index and optical absorption", "method": {"name": "r²SCAN by independent particles, moved to HSE06's gap, without excitons, local fields, phonons or spin–orbit coupling", "program": "dft", "known_error": "In our tests on 54 crystals with direct gaps over 1.2 eV, it missed the refractive index measured below the gap by 3% on average, while Abbe numbers were about a quarter too high, and absorption near the edge was often only half the measured."}, "notes": ["If p, d or f levels of I form a band edge, spin–orbit coupling mixes them, which can brighten a weak or forbidden transition, though not one that parity forbids.", "The onsets share the error of HSE06's gap. In our tests on 150 semiconductors to which it gave 1 to 4 eV, HSE06 missed the measured gap by 0.3 eV on average, and was up to about 1 eV too narrow in ionic ones.", "Coordinates of k are in the reciprocal axes of the conventional cell.", "The remaining notes are on the crystal's structure and ground state.", "The gap in r²SCAN is typically 20 to 30% too narrow, by our tests."], "caution": "Some of these results are doubtful; see the notes after them.", "structure": {"cell": {"a": 8.682, "c": 10.703}, "sites": [["Mg", "18f", 0.0317, 0.251, 0.216], ["I", "3a", 0, 0, 0], ["I", "3b", 0, 0, 0.5], ["O", "18f", 0.0177, 0.1906, 0.8729], ["O", "18f", 0.0475, 0.1975, 0.4013]], "relaxed_in": "r²SCAN", "starting_structure": "a calculated one from the Alexandria database"}, "values": {"refractive_index_at_long_wavelengths": 1.95, "electronic_permittivity": 3.8, "refractive_index_at_589_nm": 2.04, "refractive_index_at_589_nm_by_polarisation": {"across c": 2.03, "along c": 2.04}, "birefringence_at_long_wavelengths": 0.035, "birefringence_at_589_nm": 0.01, "abbe_number": null, "onset_of_direct_absorption_at_1_per_μm_eV": 2.79, "onset_above_band_gap_eV": 0.4, "onset_of_direct_absorption_at_10_per_μm_eV": 2.8, "direct_absorption_at_589_nm_per_μm": 0, "efficiency_of_an_ideal_solar_cell_0.5_μm_thick_by_direct_absorption_percent": 4.2}, "ground_state": {"method": "r²SCAN", "program": "dft", "energy_above_hull_meV_per_atom": 45, "magnetic_order": "none"}, "notes_on_the_results": {"notes": ["Every transition is moved up by 0.83 eV, which makes the least direct gap 2.79 eV, as in HSE06. The band gap in HSE06 is 2.39 eV, and without phonons nothing is absorbed between the two.", "The transition across r²SCAN's least direct gap, at a point near k = (0.31, 0.01, 0.26), is weak: its Kane energy 2|p|²/m is 0.21 eV, as a mean over polarisations (0.25 across c and 0.13 along c). The first transition at that point whose mean Kane energy is 1 eV or more lies 2.95 eV higher. But absorption is strong just above that gap, so the transition across the least direct gap doesn't describe the edge.", "Up to 10 eV, the mean ε₂, smoothed by 0.1 eV, has 5 peaks, of which the lowest in energy and the most prominent are 4.6 at 4.1 eV, 3.7 at 5.7 eV, 4.3 at 6.7 eV and 3.1 at 7.8 eV.", "The mean index rises by 0.1149 from 656 to 486 nm, for an Abbe number of 9.0, which doesn't count, since with phonons the crystal would absorb some of that light across its indirect gap.", "Sunlight (AM1.5G) offers 7.6 mA/cm² above the band gap of 2.39 eV, of which a film 500 nm thick on a mirror, with no reflection at its front, absorbs 2.2 by direct transitions. With only the radiative loss of a perfect absorber with that gap, a film's efficiency would be 4.2%. With so indirect a gap a real film also absorbs with a phonon's help, as silicon does, and could be far more efficient."]}, "run_times": {"this_property": ["HSE06 single point with band energies (20 atoms, 54 k-points, bands at 3 k-points): 43 s on 16 vCPUs (Intel Xeon).", "r²SCAN single point with independent-particle optics (20 atoms, 81 k-points, 137 bands, k·p interpolation between the k-points): 52 s on 4 vCPUs (Intel Xeon).", "r²SCAN single point with independent-particle optics (20 atoms, 81 k-points, 1 k-point for the optics, 28 empty bands): 20 s on 4 vCPUs (Intel Xeon).", "Together these used 16 vCPU-minutes."]}}